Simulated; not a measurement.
{"formula": "HfTaMo6", "space_group": "Amm2", "property": "Bader charges", "method": {"name": "r²SCAN, with Bader's analysis of the density", "program": "our DFT code", "known_error": "In our tests on over 100 crystals, our DFT code's and VASP's mean charges of an element differed by 0.01 e in the median, and by about 0.3 e at most, in perchlorates, where our DFT code's match a calculation with all the electrons."}, "notes": ["Sites are numbered by element in the order of the structure's list, and are given only where an element's atoms differ by 0.05 e or more.", "A Bader charge is not an oxidation state: in a salt it's usually smaller, and in an alloy it also counts how the atoms share the space.", "Our own script averages the atoms' charges, and gives any maximum of the density on a bond between two like atoms of a non-metal or metalloid to those atoms.", "Electrons between the atoms, as in an electride, count as an atom's unless the density has a maximum there.", "The values leave out spin–orbit coupling."], "values": {"mean_charges_e": {"Hf": 1.14, "Ta": 0.53, "Mo": -0.28}, "charges_of_unlike_sites_e": {"Mo1": -0.07, "Mo2": -0.09, "Mo3": -0.38, "Mo4": -0.38}, "mean_basin_volumes_Å3": {"Hf": 13.3, "Ta": 15.6, "Mo": 17.0}}, "structure": {"cell": {"a": 4.512, "b": 6.412, "c": 9.065}, "sites": [["Hf", "2a", 0, 0, 0], ["Ta", "2b", 0.5, 0, 0.2478], ["Mo", "2a", 0, 0, 0.4977], ["Mo", "2b", 0.5, 0, 0.7495], ["Mo", "4d", 0, 0.2465, 0.7491], ["Mo", "4e", 0.5, 0.243, 0.4988]], "relaxed_in": "r²SCAN", "starting_structure": "a calculated one from the Alexandria database"}, "ground_state": {"method": "r²SCAN", "program": "our DFT code", "energy_above_hull_meV_per_atom": 63, "magnetic_order": "none"}, "run_times": {"this_property": ["Our DFT code, r²SCAN single point with Bader charges (8 atoms, 672 k-points): 64 s on 4 vCPUs (AMD EPYC)."]}}